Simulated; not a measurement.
{"property": "core-level binding energies and their shifts (XPS)", "surface": "bare TiN(100)", "species": "BF3 (boron trifluoride), adsorbed whole. Its B is bonded to 1 N of the surface; 2 of its F are each bonded to 1 Ti of the surface.", "structure_from": "r²SCAN+rVV10 in our DFT code relaxed it, after a search with a learned potential. It's the lowest structure found in which the adsorbate stays whole, and its reactions, which may lead lower, weren't searched for. In that functional it lies at -1.97 eV from the clean slab and the free adsorbate.", "series": ["Core levels after adsorption of compounds of B on bare TiN(100), changing the ligands", "Core levels after adsorption of the compounds MF3 on bare TiN(100), changing the central atom M", "Core levels after adsorption of BF3 on the metals, nitrides and oxides that meet in selective deposition, changing the surface"], "slab": "The slab was cut from the bulk crystal, with 4 atomic layers. The lowest 2 are held at the bulk's places. Here its cell has 52 Ti, 52 N, B and 3 F in all, on 1.16 nm², which makes 0.86 of the added species per nm².", "definition": "A binding energy is the energy that takes one electron out of that atom's core shell, with the other electrons relaxed and the nuclei held, as in the main line of an X-ray photoelectron spectrum (XPS). It counts from the Fermi level. For a shift from a gas, the clean face's work function is added. A shift is this line less the other, so that a positive one is a higher binding energy. Its initial-state part is the change in the depth of the shell's Kohn–Sham level without a hole, and its final-state part is the rest, which is negative where the hole is better screened. Satellites, multiplets and vibrations are left out.", "method": "Plane-wave PAW DFT in VASP 6.6.1, in r²SCAN, RPBE and PBEsol, all on that one structure, with a cutoff of 450 eV, real-space projectors, Gaussian smearing of 0.15 eV, a Γ-centred 3×3 mesh, and the Coulomb kernel cut off across the vacuum. The PAW files are Ti_sv, N_GW, B and F. Each energy is the difference of two self-consistent total energies, with and without the hole (ΔSCF). The hole is spherical and has no spin, and the rest of the core is frozen. The runs have no spin. The electron goes to the Fermi level. Our own classical correction, for a charge and its mirror image with the calculated dipole, takes out the repulsion of the hole's periodic images. Charges are Bader's, from critic2, and count the hole's own. They're only a rough guide to a shift, since a hole makes its atom's basin swell, and the border between two atoms of one element moves easily. So a species' gain of Bader electrons overstates what the hole draws from the slab, most of all where its atom is bonded to the surface. A bond here is a distance within about 0.4 Å of the sum of two covalent radii.", "scale": "The calculation gives only differences, so each functional is made to match one measured line of each element, which no shift depends on: B 1s at 199.98 eV in BCl3 gas (as given by Beach, 1985); F 1s at 694.31 eV in HF gas (as given by Beach, 1985); Ti 2p3/2 at 453.8 eV from the Fermi level in titanium (as given by the X-Ray Data Booklet); N 1s at 405.52 eV in NH3 gas (as given by Jana and Herbert, 2023).", "known_errors": "Our lab check was on faces of metals, clean and with atoms or small molecules. r²SCAN missed 19 measured shifts of the substrate's own top atoms by 0.07 eV on average, or 20% of their mean size (RPBE by 0.06 eV and PBEsol by 0.06 eV), and by 0.1 at most, and had the right sign in 15 of the 15 of 0.2 eV or more. It missed 34 binding energies by 0.20 eV on average, or 0.05% (RPBE by 0.26 eV and PBEsol by 0.27 eV), and by 0.7 at most. In a change of those from one species or surface to another it missed by 0.29 eV, or 23% of the changes' mean size. That met our own marks. It had no case like this one, with such a species on this sort of substrate, so these values' errors may be larger. The scale of Ti is set in a metallic crystal, and carries over to other materials less well. On such scales r²SCAN's binding energies of gases were off from measurements by -0.1 to +0.1 eV for Sn, -1.2 to -0.3 eV for Ti, -1.1 to -0.3 eV for Cr, +0.3 to +0.4 eV for Fe and +0.2 to +0.9 eV for Co (at most 0.3%), and no other element was tested. A distance between such a line and another element's has that error too, and shifts between like compounds should be surer. On the molecules by which we chose the PAW files, r²SCAN's shifts differed on average from those of all-electron PySCF, whose whole core relaxes, by 0.10 eV for B (3%; 5 molecules; 0.12 eV in the final-state part alone), 0.03 eV for F (3%; 8 molecules; 0.01 eV in the final-state part alone), 0.09 eV for Ti (3%; 3 molecules; 0.10 eV in the final-state part alone) and 0.04 eV for N (1%; 8 molecules; 0.02 eV in the final-state part alone). In tests on Al, Cu or Ru, a line moved by 0.02 eV on average and 0.07 at most with the holes twice as far apart, at the same coverage (6 holes, in PBEsol); by 0.01 eV on average and 0.02 at most with a finer k-mesh (6 holes, in PBEsol); by 0.04 eV on average and 0.14 at most with a cutoff of 600 eV and exact projectors (6 holes, in r²SCAN). At the top of a tall species the holes' distance moved one by 0.11 eV. No thicker slab of a metal was tested. No shift of a surface species from a free molecule was checked against measurements, and such a one also has the error of the face's vacuum level. The lines are for this coverage, and include the field of the species in the other cells. In three PBEsol tests outside metals, a quarter of the coverage moved a line by 0.14 to 0.37 eV, or 14 to 27% of the species' change to the vacuum level. A line also depends on its structure: bonds 0.02 Å shorter moved one molecule's Hf 4f by 0.22 eV.", "substrate": {"about": "Its own lines are of a hole in a supercell of 128 atoms of the bulk crystal, at the slab's calculated lattice. The scales' crystals have lattices of their own, so even a pure metal's line can differ a little from the one that sets its scale.", "binding_energy_eV": {"Ti 2p3/2": {"r²SCAN": 454.73, "RPBE": 454.75, "PBEsol": 454.76}, "N 1s": {"r²SCAN": 397.22, "RPBE": 397.22, "PBEsol": 397.43}}, "clean_face's_work_function_eV": {"r²SCAN": 2.71, "RPBE": 2.63, "PBEsol": 2.91}, "work_function_with_the_species_in_r²SCAN_eV": 3.46}, "lines": [{"line": "B 1s", "atom": "B1", "which_is": "B in BF3, bonded to 3 F, and to N of the surface", "atoms_like_it_with_itself": 1, "bond_lengths_ang": {"F": [1.38, 1.45, 1.45], "surface N": [1.53]}, "height_over_the_clean_face's_outermost_heavy_atom_ang": 1.6, "binding_energy_eV": {"r²SCAN": 194.37, "RPBE": 194.38, "PBEsol": 194.19}, "shifts": [{"from": "free BF3's B bonded to 3 F", "eV": {"r²SCAN": -5.83, "RPBE": -5.77, "PBEsol": -5.65}, "initial-state_part_in_r²SCAN_eV": -1.89, "final-state_part_in_r²SCAN_eV": -3.94}], "in_r²SCAN": {"bader_charge_without_and_with_the_hole_e": [2.4, 1.9], "species'_gain_of_bader_electrons_with_the_hole": 0.93, "correction_for_the_hole's_images_already_included_eV": -0.03}}, {"line": "F 1s", "atom": "F2", "which_is": "F in BF3, bonded to B, and to Ti of the surface", "atoms_like_it_with_itself": 2, "bond_lengths_ang": {"B": [1.45], "surface Ti": [2.17]}, "height_over_the_clean_face's_outermost_heavy_atom_ang": 2.0, "binding_energy_eV": {"r²SCAN": 687.01, "RPBE": 686.81, "PBEsol": 686.85}, "shifts": [{"from": "free BF3's F bonded to B", "eV": {"r²SCAN": -5.08, "RPBE": -5.18, "PBEsol": -5.03}, "initial-state_part_in_r²SCAN_eV": -1.84, "final-state_part_in_r²SCAN_eV": -3.24}], "in_r²SCAN": {"bader_charge_without_and_with_the_hole_e": [-0.84, -0.06], "species'_gain_of_bader_electrons_with_the_hole": 0.26, "correction_for_the_hole's_images_already_included_eV": -0.05}}, {"line": "F 1s", "atom": "F3", "which_is": "F in BF3, bonded to B", "atoms_like_it_with_itself": 1, "bond_lengths_ang": {"B": [1.38]}, "height_over_the_clean_face's_outermost_heavy_atom_ang": 2.4, "binding_energy_eV": {"r²SCAN": 686.98, "RPBE": 686.82, "PBEsol": 686.8}, "shifts": [{"from": "free BF3's F bonded to B", "eV": {"r²SCAN": -5.12, "RPBE": -5.18, "PBEsol": -5.08}, "initial-state_part_in_r²SCAN_eV": -2.25, "final-state_part_in_r²SCAN_eV": -2.87}], "in_r²SCAN": {"bader_charge_without_and_with_the_hole_e": [-0.86, -0.06], "species'_gain_of_bader_electrons_with_the_hole": 0.27, "correction_for_the_hole's_images_already_included_eV": -0.07}}, {"line": "Ti 2p3/2", "atom": "Ti4", "which_is": "surface Ti bonded to 5 N, and to F of the species", "atoms_like_it_with_itself": 2, "bond_lengths_ang": {"N": [2.02, 2.04, 2.11, 2.15, 2.23], "species F": [2.17]}, "height_over_the_clean_face's_outermost_heavy_atom_ang": -0.1, "binding_energy_eV": {"r²SCAN": 454.87, "RPBE": 454.87, "PBEsol": 454.87}, "shifts": [{"from": "the substrate's own line", "eV": {"r²SCAN": 0.14, "RPBE": 0.11, "PBEsol": 0.11}, "initial-state_part_in_r²SCAN_eV": 0.24, "final-state_part_in_r²SCAN_eV": -0.1}], "in_r²SCAN": {"bader_charge_without_and_with_the_hole_e": [1.87, 1.5], "correction_for_the_hole's_images_already_included_eV": 0.0}}, {"line": "N 1s", "atom": "N5", "which_is": "surface N bonded to 5 Ti, and to B of the species", "atoms_like_it_with_itself": 1, "bond_lengths_ang": {"Ti": [2.21, 2.21, 2.23, 2.24, 2.26], "species B": [1.53]}, "height_over_the_clean_face's_outermost_heavy_atom_ang": 0.1, "binding_energy_eV": {"r²SCAN": 397.28, "RPBE": 397.24, "PBEsol": 397.44}, "shifts": [{"from": "the substrate's own line", "eV": {"r²SCAN": 0.06, "RPBE": 0.02, "PBEsol": 0.01}, "initial-state_part_in_r²SCAN_eV": -0.34, "final-state_part_in_r²SCAN_eV": 0.4}], "in_r²SCAN": {"bader_charge_without_and_with_the_hole_e": [-1.99, -1.6], "correction_for_the_hole's_images_already_included_eV": 0.0}}], "agreement_of_the_functionals": {"shifts_whose_sign_they_agree_on": 4, "shifts_whose_sign_they_disagree_on": 0, "other_shifts_within_0.1_eV_of_zero_in_one_or_more": 1, "their_mean_span": "0.10 eV, or 3% of the shifts' mean size"}, "clean_face's_top_atoms'_binding_energies_in_r²SCAN_eV": ["N bonded to 5 Ti, 0.0 Å deep: 396.83", "Ti bonded to 5 N, 0.2 Å deep: 454.80", "N bonded to 6 Ti, 2.2 Å deep: 397.44", "Ti bonded to 6 N, 2.2 Å deep: 454.55"], "structure": {"about": "In Å, with z along the outward normal. The atoms with lines are numbered, and the rest of the species and the slab's nearest atoms follow.", "cell_ang": [[10.77, 0.0, 0.0], [0.0, 10.77, 0.0], [0.0, 0.0, 19.0]], "atoms": ["B1 0.00 0.00 0.00", "F2 1.32 0.50 0.35", "F3 -0.95 0.64 0.77", "Ti4 0.19 -2.03 -1.72", "N5 -0.23 0.15 -1.50", "F 0.04 -1.41 0.35", "N 0.61 -4.01 -1.61", "N 0.19 -1.92 -3.75", "N -1.90 -2.34 -1.65", "N 2.28 -1.52 -1.66", "Ti 1.96 0.58 -1.72", "Ti -2.38 -0.26 -1.76", "Ti -0.65 2.31 -1.76", "Ti -0.22 0.14 -3.76", "Ti 0.61 -3.98 -3.78", "Ti -1.48 -4.43 -1.77", "Ti -1.87 -2.33 -3.77", "Ti 2.69 -3.58 -1.78", "N 1.43 2.65 -1.65", "Ti 2.25 -1.50 -3.77", "N -2.71 1.81 -1.64", "N 1.85 0.56 -3.75", "N -2.29 -0.26 -3.76", "N -0.63 2.22 -3.76", "N 3.93 0.99 -1.61", "N -1.47 -4.41 -3.76", "N 2.68 -3.58 -3.76"]}, "run_times": ["the ground state of a slab in VASP, in PBEsol and then RPBE and then r²SCAN (108 atoms): 2,647 s on 16 vCPUs (AMD EPYC).", "a core hole of a slab in VASP, in PBEsol and then RPBE and then r²SCAN, 5 runs (108 atoms): 1,675 to 4,311 s each on 16 vCPUs (AMD EPYC, Intel Xeon)."]}